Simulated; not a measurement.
{"formula": "Ti3Ta3Sn2", "space_group": "R32", "property": "orbital make-up of the electronic states", "method": {"name": "r²SCAN, with Löwdin's projections of the states", "program": "our DFT code", "known_error": "In our tests on 61 crystals, our DFT code and VASP agreed within 0.05 eV on a centre and 1 point on a share nine times in ten, but another choice of orbitals often changes a share by 10 to 60% of itself, and typically moves a centre by 0.1 eV, or by 0.3 for an early metal's d and 0.7 for a metal's p."}, "notes": ["Our DFT code projects the states on free atoms' orbitals, made orthogonal by Löwdin's method, and our own script averages over energy, so counts and shares are approximate.", "A shell's centre is the mean energy of the middle 80% of its filled states, over all its element's atoms, and its marks are the means around their 10% and 90% points. Its count includes its share of the bonds, so a formally empty shell has one too.", "Energies are from the Fermi level, and states are counted down to −17 eV. A shell may have gaps between its marks, so its centre is a mean and needn't be a level. Weight in a distant band can pull a mark far out, and the centre too.", "Densities of states are of both spins, and are converged to about 5%, except beside narrow peaks and in dips. Those at the Fermi level are averaged over about 0.1 eV, so beside a steep edge they take in its tail.", "The rest of the states lies in shells that aren't named, such as most elements' outer s, or in no orbital, as between the atoms. Most metals' empty p shells aren't projected on, so their neighbours' counts and shares take in part of that weight.", "These states are calculated without spin–orbit coupling, which would split Sn 5p and Ta 5d."], "caution": "The crystal's structure or ground state is in some doubt; see the notes after the results.", "structure": {"cell": {"a": 7.398, "c": 9.222}, "sites": [["Ti", "9d", 0.7423, 0, 0], ["Ta", "9e", 0.2374, 0, 0.5], ["Sn", "6c", 0, 0, 0.2418]], "relaxed_in": "r²SCAN", "starting_structure": "a calculated one from the Open Quantum Materials Database"}, "values": {"filled_shells": {"Ti 3d": {"electrons_per_atom": 2.9, "centre_eV": -1.44, "lower_mark_eV": -3.8, "upper_mark_eV": -0.2}, "Ta 5d": {"electrons_per_atom": 4.2, "centre_eV": -1.77, "lower_mark_eV": -4.4, "upper_mark_eV": -0.3}, "Sn 5s": {"electrons_per_atom": 1.3, "centre_eV": -8.48, "lower_mark_eV": -9.4, "upper_mark_eV": -5.5}, "Sn 5p": {"electrons_per_atom": 3.1, "centre_eV": -3.36, "lower_mark_eV": -5.2, "upper_mark_eV": -1.2}}, "states_at_the_fermi_level_per_eV_per_atom": 1.24, "mean_states_per_eV_per_atom_in_ranges_from_the_fermi_level": {"−1.5 to 0 eV": 1.03, "−0.3 to 0 eV": 1.17, "0 to 0.3 eV": 1.05, "0 to 1.5 eV": 0.69}, "shares_at_the_fermi_level_percent": {"Ti 3d": 47, "Ta 5d": 38, "Sn 5p": 5, "the rest": 9}, "states_at_the_fermi_level_per_eV_per_atom_of_its_element": {"Ti 3d": 1.56, "Ta 5d": 1.27, "Sn 5s": 0.021, "Sn 5p": 0.23}}, "ground_state": {"method": "r²SCAN", "program": "our DFT code", "energy_above_hull_meV_per_atom": 64, "magnetic_order": "ferromagnetic"}, "notes_on_the_results": {"notes": ["Within 1.5 eV of the Fermi level the density of states, per eV and atom and averaged over about 0.1 eV, is highest (1.30) at −0.05 eV. It stays above half of that from −2.08 to +0.58 eV, which reaches beyond those 1.5 eV. Within 1.5 eV of the Fermi level it is lowest (0.43) at +0.95 eV.", "The remaining notes are on the crystal's structure and ground state.", "DFT often gives a metal weak moments that the real one lacks, so this one's may not be real."]}, "run_times": {"this_property": ["Our DFT code, r²SCAN single point with density of states (8 atoms, 7×7×7 k-mesh, 13×13×13 k-mesh for the density of states, spin-polarised): 85 s on 16 vCPUs (Intel Xeon)."]}}